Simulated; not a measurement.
{"formula": "Dy3InN", "space_group": "Pm-3m", "property": "surface energy and work function", "of": {"face": "(1 0 0)", "terminations": ["DyIn, with Dy2N at 2.40 Å beneath it as cut", "Dy2N, with DyIn at 2.39 Å beneath it as cut"]}, "method": {"name": "r²SCAN on a slab", "program": "our DFT code", "known_error": "In our r²SCAN tests, work functions were 0.2 eV too low on average and up to 0.7 (37 faces of 16 crystals), and five elements' mean surface energies within 21% of measurement; compounds' are untested."}, "notes": ["The surface stress is rough: in our test on one face of a metal, it went from 0.8 to 1.9 N/m with the mesh and the thickness.", "The cut breaks 17.4 Dy–Dy (3.39 Å), 17.4 Dy–In (3.39 Å) and 4.4 Dy–N (2.40 Å) bonds per nm², for the two new faces together.", "The slab's two sides differ, so its energy and stress are their means, and any pair of numbers is in the order of the terminations.", "The slab is bare and stoichiometric. A learned potential (PET-OMat) chose its cut and starting positions, from which r²SCAN relaxed it, with its middle held. A reconstruction may have been missed, and no other thickness was tried.", "The remaining notes are on the crystal's structure and ground state.", "Dy is calculated as trivalent, with its 4f electrons held in the core, so their moment and levels are left out. Its PAW file is pslibrary's, regenerated with an added f projector that was set by agreement with VASP."], "structure": {"cell": {"a": 4.791}, "sites": [["Dy", "3c", 0, 0.5, 0.5], ["In", "1a", 0, 0, 0], ["N", "1b", 0.5, 0.5, 0.5]], "relaxed_in": "r²SCAN", "starting_structure": "a measured one from the Crystallography Open Database", "slab": {"atoms": 15, "thickness_A": 14.4, "surface_cell": {"a": 4.79, "b": 4.79, "gamma": 90.0}}}, "values": {"mean_surface_energy_J_per_m2": 1.22, "work_function_eV": [3.17, 3.18], "mean_tensile_surface_stress_averaged_over_directions_N_per_m": 1.7, "outer_atoms_move_out_from_slab_middle_A": [{"Dy": -0.02, "In": -0.23}, {"Dy": 0.1, "N": -0.06}]}, "ground_state": {"method": "r²SCAN", "program": "our DFT code", "energy_above_hull_meV_per_atom": 0, "magnetic_order_without_4f_moments": "none"}, "run_times": {"this_property": ["The learned potential PET-OMat, first guess at the structure, which DFT may not use (5 atoms): 10 s on 4 vCPUs (AMD EPYC).", "The learned potential PET-OMat, screening and relaxations of candidate slabs, 3 runs (at most 112 atoms): from 44 s (1 face) to 1.7 min (7 faces) on 16 vCPUs (AMD EPYC), summing to 3.2 min.", "Our DFT code, r²SCAN relaxation in a fixed cell, 5 runs (cell with vacuum, 5 steps): from 17 s (15 atoms, 64 k-points) to 1.7 min (60 atoms, 24 k-points) on 16 vCPUs (AMD EPYC), summing to 4.3 min.", "Our DFT code, r²SCAN single point, 4 runs: from 20 s (5 atoms, 2,016 k-points) to 78 s (15 atoms, 144 k-points, cell with vacuum) on 4 vCPUs (AMD EPYC), summing to 3.0 min.", "Our DFT code, r²SCAN single point, 5 runs: from 15 s (10 atoms, 960 k-points) to 2.2 min (60 atoms, 40 k-points, cell with vacuum) on 16 vCPUs (AMD EPYC), summing to 5.4 min.", "Together these used 3.7 vCPU-hours.", "These runs were for 5 cuts of its faces together."]}}